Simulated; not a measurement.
{"formula": "Rb2NaMnO4", "space_group": "P2_1/m", "property": "effective masses", "method": {"name": "r²SCAN+U without spin–orbit coupling or phonons, as the bare bands' conductivity masses, averaged over each edge's carriers at 300 K", "program": "The DFT code and BoltzTraP2 26.3.1"}, "notes": ["A carrier's mass is the harmonic mean over directions.", "The distance to the next band is the least at one k-point, among the states within 0.1 eV of the edge.", "A density-of-states mass is that of one band with both spins which would hold as many carriers.", "The moments are held in their order, which a real crystal may have lost at 300 K. Another order, even of nearly the same energy, can halve or double a heavy mass.", "These masses can depend strongly on the U, and with the same U two codes differed by a quarter in one of our tests. Real carriers in such a crystal may hop as small polarons, which are left out.", "Coordinates of k are in the reciprocal axes of the conventional cell.", "The remaining notes are on the crystal's structure and ground state.", "In our tests on oxides, the gap in r²SCAN with a U missed measured ones by 0.5 eV on average, and was about as often too wide as too narrow.", "r²SCAN+U can choose the wrong magnetic order, or give one to a crystal that really has none."], "caution": "Some of these results are doubtful; see the notes after them.", "structure": {"cell": {"a": 5.903, "b": 5.963, "c": 7.869, "beta": 92.45}, "sites": [["Rb", "2e", 0.1298, 0.25, 0.1749], ["Rb", "2e", 0.6953, 0.25, 0.489], ["Na", "2e", 0.6205, 0.25, 0.9702], ["Mn", "2e", 0.2015, 0.25, 0.7446], ["O", "2e", 0.2002, 0.25, 0.5307], ["O", "2e", 0.9338, 0.25, 0.8145], ["O", "4f", 0.3423, 0.0218, 0.8242]], "relaxed_in": "r²SCAN+U (U = 1.7 eV on Mn)", "starting_structure": "a measured one from the Crystallography Open Database"}, "values": {"electron_mass_mₑ": 8.8, "electron_masses_by_direction_mₑ": {"along b": 7.0, "at 4° from [10−1]": 8.1, "at 12° from [101]": 14}, "electron_density_of_states_mass_mₑ": 8.3, "effective_density_of_conduction_states_at_300_K_per_cm3": 6e+20, "conduction_bottom_at": "near k = (0.34, 0, −0.46)", "distance_to_the_next_conduction_band_of_its_spin_eV": 0.0, "distance_to_the_conduction_bottom_of_the_other_spin_eV": 0.77, "hole_mass_mₑ": 9.5, "hole_masses_by_direction_mₑ": {"along b": 4.2, "at 17° from [101]": 18, "along [10−1]": 36}, "hole_density_of_states_mass_mₑ": 6.7, "effective_density_of_valence_states_at_300_K_per_cm3": 4.4e+20, "valence_top_at": "Γ", "distance_to_the_next_valence_band_of_its_spin_eV": 0.0, "distance_to_the_valence_top_of_the_other_spin_eV": 1.15}, "ground_state": {"method": "r²SCAN+U", "program": "dft", "energy_above_hull_meV_per_atom": 0, "magnetic_order": "ferromagnetic", "kind_of_order_is_decided_in_this_method": false}, "notes_on_the_results": {"notes": ["The remaining notes are on the crystal's structure and ground state.", "The magnetic order is undecided, since the lowest states are too close to rank with confidence.", "The gap depends on the order: in r²SCAN+U and on the same k-points, another state, with opposed spins and no net moment, has a gap that is 0.18 eV wider."], "on_the_method": {"known_error": "We have no test on magnets or on bands as narrow as its electrons' and holes', whose masses depend strongly on the functional and the U, and whose real carriers often hop as small polarons."}}, "run_times": {"this_property": ["r²SCAN+U single point with band energies, 6 runs (16 atoms, 160 k-points, spin-polarised): from 16 s (bands at 1 k-point) to 62 s (bands at 320 k-points) on 16 vCPUs (AMD EPYC), summing to 3.6 min.", "BoltzTraP2, band interpolation and Boltzmann transport (16 atoms, 10 bands, 574 irreducible k-points): 7 s on 4 vCPUs (AMD EPYC).", "Together these used 58 vCPU-minutes."]}}